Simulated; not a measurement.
{"reaction": "[TeO(OH)₂(H₂O)₂] + H₂O₂ ⇌ [Te(HO₂)(OH)₃(H₂O)] + H₂O", "what": "Exchange of hydroxide, oxide or water for H₂O₂, to give Te(IV) with 1 × peroxide, at a net charge of 0", "ligand": {"name": "peroxide", "as_a_neutral_molecule": "H₂O₂", "SMILES_without_its_movable_protons,_and_with_its_donors_numbered": "[O-:1][O-:2]"}, "about": "An equilibrium in water at 25 °C and infinite dilution, of the sort that decides what wet etches, cleans and polishes dissolve and keep in solution. A complex here has one central atom, and is given in its lowest form found, with whatever number of bound waters that has. Ions and ligands are crossed to fill series, so many of these species would really precipitate, polymerise or react further, or form too slowly to be seen, and none of that is considered.", "series": ["Exchange of hydroxide, oxide or water for H₂O₂, to give M(IV) with 1 × peroxide, at a net charge of 0", "Exchange of hydroxide, oxide or water for L, with a charge of 0, to give Te(IV) with 1 × L, at a net charge of 0", "Exchange of hydroxide, oxide or water for H₂O₂, to give Te(IV) with n × peroxide, at a net charge of 0", "Exchange of hydroxide, oxide or water for H₂O₂, to give Te(IV) with 1 × peroxide, at a net charge of q"], "method": {"solvent": "There are two models of the water, both inside a continuum. The fuller one gives each solute 12 explicit outer waters, beyond any that are bound to its centre. The other has no outer waters. The continuum has no hydrogen bonds, and hydrates small or highly charged ions too weakly, so without outer waters a reaction that neutralises charge is often too favourable by many powers of ten.", "structures": "The learned potential OrbMol-v2, with a cheap continuum and corrections from DFT, searched the number of bound waters, the donors, the protons' places, the shape and the conformation. The lowest forms were then relaxed in B3LYP-D4 by PySCF, in C-PCM water with SMD's radii, with def2-SVP on H to F, def2-TZVP on heavier atoms (less the main groups' f functions), and diffuse functions on N, chalcogens and halogens. They were ranked by their free energy in ωB97M-V, the main method, less 8 kJ/mol for each bound water, which is our estimate of its gain from outer waters. The lowest was given outer waters, as were any close second and any likely form with one or two more bound waters, which may last only among outer ones. The lowest of those was then taken, by that method and the potential's vibrations, or by DFT's own where those were in doubt. It's used in every method. The model with no outer waters uses the form from which that cluster was begun, which needn't be its own lowest. Except under its clusters, a species is described below as it is with no outer waters.", "outer_waters": "The learned potential searched about 250 arrangements of the outer waters on that form, and B3LYP-D4 relaxed the whole of the likeliest cluster in which the solute keeps its protons and ligands. Its vibrations are from one-sided differences of DFT's forces, less the potential's estimate of their anharmonic error. A solute X has the chemical potential of X(H₂O)₁₂, less that of (H₂O)₁₂ at a twelfth of the liquid's concentration. One minimum so stands for the liquid's many arrangements. Bound waters may come off as it relaxes, which leaves more than 12 outer ones, and those further ones are subtracted at water's own chemical potential. The solute's conformation isn't searched again among the waters, so it may keep an inner hydrogen bond that they would really open. A free ligand, or an ion with only water's ligands, usually has the mean of two or three independent searches. Any CCSD(T) value with outer waters is ωB97M-V's, plus what CCSD(T) changes in the reaction without them, in which each proton is for this counted as H₃O⁺ less H₂O. There is none if a species has another form among the waters.", "free_energies": "All methods share the terms for nuclear motion: a rigid rotor with B3LYP-D4's unscaled harmonic vibrations, from differences of its forces, with Grimme's free-rotor entropy for modes under about 100 cm⁻¹. Small imaginary wavenumbers, which waters' nearly free turns often give, count as real. The terms include the spin's multiplicity and the symmetry number, which for a complex and its clusters is that of its donors on the nearest ideal polyhedron, halved if it's chiral and its ligand isn't. A linear complex has the whole molecule's, if that is larger. Other forms, conformers and orbital degeneracy aren't counted. Solutes are at 1 mol/L, and water is the pure liquid.", "energies": "Final energies are single points by PySCF, in the def2-TZVPD basis with density fitting, in SMD's continuum of water at 25 °C, with SMD18's radii for Br and I and at least 2 Å for each metal. Elements past Kr have def2's scalar-relativistic core potentials, and there is no other relativity, no spin–orbit coupling and no counterpoise correction. The second continuum is C-PCM, with 1.2 times the van der Waals radii (1.32 Å for H, and at least 2.4 Å for metals) and no surface tensions. The values in a vacuum are on the same structures. There most ions with two or more negative charges don't bind their last electrons, which only the basis holds in. CCSD(T) is a composite estimate of its basis limit in a vacuum, with ωB97M-V's solvation energy added: Hartree–Fock in quadruple zeta, MP2's correlation extrapolated from triple and quadruple zeta (both by PySCF), and Psi4's DLPNO-CCSD(T) less its local MP2 in triple zeta, with its normal cut-offs, but for a tight one on pairs and looser ones on triples. The bases are jun-cc-pV(n+d)Z for H, B to F and Al to Cl, cc-pwCVnZ for the d block, and aug-cc-pwCVnZ less its highest diffuse shell for the heavier p block, with core potentials from Cu on. The d block's outer cores and the heavier p block's d shells are correlated, and other cores are frozen. On 14 small reactions of ours, the local approximation was 0.014 eV (0.6% of their mean size) from canonical CCSD(T) on average, and at most 0.04 eV (3%), and bound every complex a little too weakly.", "water": "With outer waters, a water molecule's chemical potential is the step from (H₂O)₁₂ to (H₂O)₁₃, by the means of about 16 searches of each. Without them, it's that of one molecule in the continuum, at 55.34 mol/L.", "properties": "Charges, spins and Wiberg's bond orders are of ωB97M-V's orbitals in SMD, in intrinsic atomic orbitals that are built on the free atoms' Hartree–Fock orbitals. The frontier levels are that calculation's too, where the lowest empty one is often a diffuse state, and the dipole is about the centre of mass.", "tests": "Of 464 species that were searched again with twice the starts, 13 came out over 14 kJ/mol lower with outer waters, which is 2.5 powers of ten in a constant, and 13 as much higher. The largest fall was 25 kJ/mol. Of 925 searches of outer waters on ions that had several, 1 ended over 25 kJ/mol above their middle one, or the lower of two. Such a stray is left out, but wouldn't be noticed in a complex with a ligand, which nearly always has only one. In 189 reactions with no outer waters, ωB97M-V/def2-QZVPPD was 2.9 kJ/mol from the main method on average (4.2% of their free energies' mean size). In 189 reactions with no outer waters, ωB97M-V by Psi4 was 0.9 kJ/mol from the main method on average (1.3% of their free energies' mean size).", "runs": "The runs below include those on rival forms, whose warnings needn't apply to the forms that are used."}, "results": [{"model": "with 12 outer waters", "equation": "[TeO(OH)₂(H₂O)₂] + H₂O₂ ⇌ [Te(HO₂)(OH)₃(H₂O)] + H₂O", "known_error": "We found too few measured constants of this sort to check it. As a rough guide, this is the check of our binding constants. Against 553 binding constants that were measured, or follow from measured constants, ωB97M-V's values with 12 outer waters were 2.5 powers of ten off on average (50% of their mean size), with a mean error of +1.8.", "scatter": "Independent searches of one solute's outer waters scatter by about 6 kJ/mol, which here is a standard deviation of about 1.4 in the value.", "log₁₀ K of exchange": {"ωB97M-V": 0.1, "PBE0-D3(BJ)": -1.0, "r²SCAN-D4": 0.5}, "agreement": "The 3 methods differ in sign, and span 1.5. They share the structures and the model of the water, whose errors aren't in that spread."}, {"model": "with no outer waters", "equation": "[TeO(OH)₂(H₂O)] + H₂O₂ ⇌ [Te(HO₂)(OH)₃] + H₂O", "known_error": "We found too few measured constants of this sort to check it. As a rough guide, this is the check of our binding constants. Against 553 binding constants that were measured, or follow from measured constants, ωB97M-V's values with no outer waters were 9.3 powers of ten off on average (185% of their mean size), with a mean error of +9.3.", "log₁₀ K of exchange": {"ωB97M-V": -0.2, "PBE0-D3(BJ)": -0.1, "r²SCAN-D4": 1.2, "LC-ωPBE-D3(BJ)": -0.3, "CCSD(T)": -1.2}, "agreement": "The 5 methods differ in sign, and span 2.4. They share the structures and the model of the water, whose errors aren't in that spread.", "in_another_continuum": {"ωB97M-V in C-PCM": 0.2}}], "free_energy's_parts_kJ_per_mol": {"ωB97M-V energy in a vacuum": -35.3, "ωB97M-V SMD solvation": 12.9, "B3LYP-D4 nuclear motion, with spin and symmetry": 23.4, "total with no outer waters": 0.9, "ωB97M-V change to the model with outer waters": -1.3, "total with 12 outer waters": -0.4}, "species": [{"species": "[TeO(OH)₂(H₂O)]", "spin": "singlet", "coordination_number": 4, "shape": "seesaw", "opposite_each_other": ["H₂O and OH"], "bonds_to_the_centre": [{"donor": "O", "B3LYP-D4_lengths_Å": [1.839], "ωB97M-V_bond_orders": [1.16]}, {"donor": "OH", "B3LYP-D4_lengths_Å": [1.991, 2.003], "ωB97M-V_bond_orders": [0.7, 0.67]}, {"donor": "H₂O", "B3LYP-D4_lengths_Å": [2.674], "ωB97M-V_bond_orders": [0.1]}], "ωB97M-V_charges_e": {"Te": 2.05, "OH, on average": -0.5, "O": -1.12, "H₂O": 0.07}, "most_positive_proton": {"on": "O", "ωB97M-V_charge_e": 0.423, "B3LYP-D4_bond_length_Å": 0.972}, "ωB97M-V_levels_eV": {"highest filled": -10.32, "lowest empty": 0.553}, "ωB97M-V_dipole_D": 5.35, "ωB97M-V_SMD_solvation_energy_kJ_per_mol": -122.1, "CCSD_T1_diagnostic": 0.0185, "B3LYP-D4_zero_point_energy_kJ_per_mol": 134.7, "symmetry_number": 0.5, "searched": {"relaxations by the learned potential": 264, "constitutions ranked by DFT": 13, "forms that DFT began to relax": 9}, "other_forms": [{"form": "[TeO(OH)₂]", "spin": "singlet", "shape": "trigonal pyramidal", "donors": {"OH": 2, "O": 1}, "free_energy_above_it_with_no_outer_waters_kJ_per_mol": {"ωB97M-V": -7.1, "PBE0-D3(BJ)": -7.2, "r²SCAN-D4": -5.8, "LC-ωPBE-D3(BJ)": -8.9}}, {"form": "[Te(OH)₄]", "spin": "singlet", "shape": "seesaw", "donors": {"OH": 4}, "free_energy_above_it_with_no_outer_waters_kJ_per_mol": {"ωB97M-V": 0.7, "PBE0-D3(BJ)": 0.6, "r²SCAN-D4": -2.0, "LC-ωPBE-D3(BJ)": 0.2}}], "forms_compared_with_outer_waters": {"about": "Each is from its own search, and as DFT left it. Their free energies are by ωB97M-V and the learned potential's vibrations, and are unsure by about 10 kJ/mol. ", "forms": [{"form": "[TeO(OH)₂(H₂O)₂]", "spin": "singlet", "shape": "square pyramidal", "free_energy_kJ_per_mol": 0}, {"form": "[Te(OH)₄(H₂O)]", "spin": "singlet", "shape": "square pyramidal", "donors": {"OH": 4, "H₂O": 1}, "free_energy_kJ_per_mol": 9}]}, "its_clusters_with_outer_waters": [{"its_form_in_this_cluster": {"form": "[TeO(OH)₂(H₂O)₂]", "spin": "singlet", "shape": "square pyramidal", "donors": {"OH": 2, "O": 1, "H₂O": 2}}, "hydrogen_bonds_given_to_the_outer_waters": 6, "hydrogen_bonds_taken_from_them": 5, "ωB97M-V_charge_on_them_e": -0.01, "B3LYP-D4_bonds_to_the_centre_Å": {"O": [1.881], "OH": [1.969, 2.017], "H₂O": [2.571, 2.774]}, "ωB97M-V_chemical_potential_less_that_with_no_outer_waters_kJ_per_mol": 10.4}, {"hydrogen_bonds_given_to_the_outer_waters": 4, "hydrogen_bonds_taken_from_them": 4, "ωB97M-V_charge_on_them_e": 0.01, "B3LYP-D4_bonds_to_the_centre_Å": {"O": [1.868], "OH": [1.957, 2.001], "H₂O": [2.515]}, "ωB97M-V_chemical_potential_less_that_with_no_outer_waters_kJ_per_mol": -7.3}]}, {"species": "H₂O₂", "spin": "singlet", "the_ligands'_movable_protons_are_on": {"O": 2}, "most_positive_proton": {"on": "O", "ωB97M-V_charge_e": 0.427, "B3LYP-D4_bond_length_Å": 0.975}, "ωB97M-V_most_negative_donor's_charge_e": -0.43, "ωB97M-V_levels_eV": {"highest filled": -11.226, "lowest empty": 1.436}, "ωB97M-V_dipole_D": 2.77, "ωB97M-V_SMD_solvation_energy_kJ_per_mol": -37.8, "CCSD_T1_diagnostic": 0.012, "B3LYP-D4_zero_point_energy_kJ_per_mol": 68.7, "symmetry_number": 2, "searched": {"relaxations by the learned potential": 88, "constitutions ranked by DFT": 1, "forms that DFT began to relax": 1}, "its_clusters_with_outer_waters": [{"hydrogen_bonds_given_to_the_outer_waters": 2, "hydrogen_bonds_taken_from_them": 3, "ωB97M-V_charge_on_them_e": 0.06, "ωB97M-V_chemical_potential_less_that_with_no_outer_waters_kJ_per_mol": 17.4}, {"hydrogen_bonds_given_to_the_outer_waters": 2, "hydrogen_bonds_taken_from_them": 3, "ωB97M-V_charge_on_them_e": 0.05, "ωB97M-V_chemical_potential_less_that_with_no_outer_waters_kJ_per_mol": 14.0}, {"hydrogen_bonds_given_to_the_outer_waters": 2, "hydrogen_bonds_taken_from_them": 3, "ωB97M-V_charge_on_them_e": 0.04, "ωB97M-V_chemical_potential_less_that_with_no_outer_waters_kJ_per_mol": 11.1}]}, {"species": "[Te(HO₂)(OH)₃]", "spin": "singlet", "coordination_number": 4, "shape": "seesaw", "opposite_each_other": ["O of HO₂ and OH"], "bonds_to_the_centre": [{"donor": "O of HO₂", "B3LYP-D4_lengths_Å": [2.123], "ωB97M-V_bond_orders": [0.49]}, {"donor": "OH", "B3LYP-D4_lengths_Å": [1.97, 1.974, 2.044], "ωB97M-V_bond_orders": [0.73, 0.73, 0.62]}], "ωB97M-V_charges_e": {"Te": 2.1, "HO₂": -0.63, "OH, on average": -0.49}, "the_ligands'_movable_protons_are_on": {"O": 1}, "most_positive_proton": {"on": "O", "ωB97M-V_charge_e": 0.419, "B3LYP-D4_bond_length_Å": 0.975}, "ωB97M-V_levels_eV": {"highest filled": -9.835, "lowest empty": 0.338}, "ωB97M-V_dipole_D": 5.9, "ωB97M-V_SMD_solvation_energy_kJ_per_mol": -116.3, "CCSD_T1_diagnostic": 0.0169, "B3LYP-D4_zero_point_energy_kJ_per_mol": 148.6, "symmetry_number": 1, "searched": {"relaxations by the learned potential": 132, "constitutions ranked by DFT": 23, "forms that DFT began to relax": 6}, "other_forms": [{"form": "[Te(HO₂)(OH)₃(H₂O)]", "spin": "singlet", "shape": "square pyramidal", "donors": {"O of HO₂": 1, "OH": 3, "H₂O": 1}, "the_ligands'_movable_protons_are_on": {"O": 1}, "free_energy_above_it_with_no_outer_waters_kJ_per_mol": {"ωB97M-V": 10.2, "PBE0-D3(BJ)": 8.4, "r²SCAN-D4": 6.3, "LC-ωPBE-D3(BJ)": 13.0}}, {"form": "[TeO(HO₂)(OH)]", "spin": "singlet", "shape": "trigonal pyramidal", "donors": {"O of HO₂": 1, "OH": 1, "O": 1}, "the_ligands'_movable_protons_are_on": {"O": 1}, "free_energy_above_it_with_no_outer_waters_kJ_per_mol": {"ωB97M-V": 4.8, "PBE0-D3(BJ)": 2.8, "r²SCAN-D4": 4.7, "LC-ωPBE-D3(BJ)": 4.8}}], "B3LYP-D4_harmonic_wavenumbers_cm⁻¹": "88 124 149 204 239 260 268 276 315 326 362 450 489 563 590 901 935 1024 1042 1335 3714 3724 3733 3736", "B3LYP-D4_atoms_Å": "Te 0.000 0.000 0.000; O 0.532 0.135 -2.051; O 0.862 1.530 -2.249; O 1.961 -0.068 0.216; O -0.207 -0.692 1.912; O -0.316 -1.829 -0.661; H 1.832 1.539 -2.148; H 2.190 -0.121 1.162; H 0.332 -1.481 2.102; H -0.624 -2.398 0.068", "its_clusters_with_outer_waters": [{"its_form_in_this_cluster": {"form": "[Te(HO₂)(OH)₃(H₂O)]", "spin": "singlet", "shape": "square pyramidal", "donors": {"O of HO₂": 1, "OH": 3, "H₂O": 1}, "the_ligands'_movable_protons_are_on": {"O": 1}}, "hydrogen_bonds_given_to_the_outer_waters": 6, "hydrogen_bonds_taken_from_them": 4, "ωB97M-V_charge_on_them_e": 0.1, "B3LYP-D4_bonds_to_the_centre_Å": {"O of HO₂": [2.213], "OH": [1.955, 1.987, 2.048], "H₂O": [2.704]}, "ωB97M-V_chemical_potential_less_that_with_no_outer_waters_kJ_per_mol": 5.4}], "the_first_cluster's_B3LYP-D4_atoms_Å": "Te 0.000 0.000 0.000; O 0.084 0.210 -2.201; O 0.460 1.591 -2.416; O 1.971 -0.177 -0.181; O 0.080 -0.660 1.937; O -0.308 -1.811 -0.670; H 1.421 1.514 -2.657; H 2.443 0.101 0.649; H 0.904 -1.140 2.194; H -0.479 -2.484 0.040; O 1.936 -1.367 -3.485; H 1.197 -0.877 -3.048; H 2.307 -1.915 -2.762; O -3.780 -1.334 -1.673; H -3.619 -2.290 -1.680; H -3.214 -0.973 -2.403; O -0.785 -3.848 1.086; H -1.354 -4.524 0.688; H -1.341 -3.377 1.753; O 2.021 -4.006 1.151; H 1.041 -4.015 1.109; H 2.313 -3.570 0.317; O -2.194 -0.182 -3.554; H -1.335 -0.037 -3.070; H -1.967 -0.749 -4.306; O 2.895 -2.558 -1.068; H 3.864 -2.532 -1.053; H 2.603 -1.681 -0.708; O 3.045 1.150 -3.209; H 2.838 0.196 -3.361; H 3.646 1.156 -2.448; O 3.198 0.489 2.150; H 3.038 -0.407 2.535; H 4.158 0.609 2.121; O -2.067 -2.032 2.638; H -1.237 -1.490 2.522; H -2.274 -2.026 3.584; O 2.347 -1.981 2.887; H 2.215 -2.307 3.790; H 2.295 -2.778 2.290; O -2.641 -0.198 0.544; H -2.690 -0.847 1.275; H -3.069 -0.641 -0.232; O 1.152 2.394 1.615; H 1.527 2.969 0.932; H 1.899 1.824 1.893"}], "run_times": ["a search by a learned potential (OrbMol-v2, with a cheap continuum), with single points by B3LYP-D4 in C-PCM water in PySCF, 3 runs (3 to 9 atoms): 18 to 69 s each on 8 vCPUs (AMD EPYC, Intel Xeon).", "relaxation of the likeliest forms by B3LYP-D4 in C-PCM water, in PySCF, 3 runs (3 to 9 atoms): 17 to 169 s each on 4 vCPUs (AMD EPYC).", "a search by a learned potential (OrbMol-v2, with a cheap continuum), with single points and forces by B3LYP-D4 in C-PCM water in PySCF, 2 runs (15 to 16 atoms): 147 to 315 s each on 8 vCPUs (AMD EPYC).", "relaxation of the likeliest forms by B3LYP-D4 in C-PCM water, in PySCF, 2 runs (13 to 15 atoms): 209 to 243 s each on 8 vCPUs (AMD EPYC, Intel Xeon).", "vibrations by B3LYP-D4 in C-PCM water, in PySCF, 7 runs (3 to 10 atoms): 5 to 231 s each on 4 vCPUs (AMD EPYC, Intel Xeon).", "def2-TZVPD single points in PySCF, in four functionals in SMD water, and in ωB97M-V also in C-PCM and a vacuum, 13 runs (3 to 13 atoms): 11 to 294 s each on 4 vCPUs (AMD EPYC, Intel Xeon).", "a search for forms with more bound waters by a learned potential (OrbMol-v2, with a cheap continuum), with single points by B3LYP-D4 in C-PCM water in PySCF, 2 runs (15 to 16 atoms): 40 to 74 s each on 8 vCPUs (AMD EPYC).", "a search of outer waters by a learned potential (OrbMol-v2, with a cheap continuum), 12 runs (40 to 52 atoms): 521 to 1,092 s each on 32 vCPUs (AMD EPYC, Intel Xeon).", "relaxation with outer waters by B3LYP-D4 in C-PCM water, in PySCF, 12 runs (40 to 52 atoms): 251 to 1,415 s each on 16 vCPUs (AMD EPYC, Intel Xeon).", "def2-TZVPD single points in PySCF, in three functionals in SMD water, 9 runs (45 to 52 atoms): 617 to 1,032 s each on 16 vCPUs (AMD EPYC, Intel Xeon).", "vibrations with outer waters by B3LYP-D4 in C-PCM water, in PySCF, 9 runs (40 to 48 atoms): 796 to 1,285 s each on 32 vCPUs (AMD EPYC).", "def2-TZVPD single points in PySCF, in three functionals in SMD water, 3 runs (40 atoms): 822 to 1,223 s each on 8 vCPUs (AMD EPYC).", "vibrations by B3LYP-D4 in C-PCM water, in PySCF (13 atoms): 136 s on 16 vCPUs (AMD EPYC)."]}